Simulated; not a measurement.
{"formula": "Sc3Au4Al2", "space_group": "C2/m", "property": "orbital make-up of the electronic states", "method": {"name": "r²SCAN, with Löwdin's projections of the states", "program": "our DFT code", "known_error": "In our tests on 61 crystals, our DFT code and VASP agreed within 0.05 eV on a centre and 1 point on a share nine times in ten, but another choice of orbitals often changes a share by 10 to 60% of itself, and typically moves a centre by 0.1 eV, or by 0.3 for an early metal's d and 0.7 for a metal's p."}, "notes": ["Our DFT code projects the states on free atoms' orbitals, made orthogonal by Löwdin's method, and our own script averages over energy, so counts and shares are approximate.", "A shell's centre is the mean energy of the middle 80% of its filled states, over all its element's atoms, and its marks are the means around their 10% and 90% points. Its count includes its share of the bonds, so a formally empty shell has one too.", "Energies are from the Fermi level, and states are counted down to −12 eV, or −17 for Sc 3d and Al 3p. A shell may have gaps between its marks, so its centre is a mean and needn't be a level. Weight in a distant band can pull a mark far out, and the centre too.", "Densities of states are of both spins, and are converged to about 5%, except beside narrow peaks and in dips. Those at the Fermi level are averaged over about 0.1 eV, so beside a steep edge they take in its tail.", "The rest of the states lies in shells that aren't named, such as most elements' outer s, or in no orbital, as between the atoms. Most metals' empty p shells aren't projected on, so their neighbours' counts and shares take in part of that weight.", "The d shell of Sc is wide enough to take in part of the neighbours' states, so its weight in the filled states and at the Fermi level can be too high.", "These states are calculated without spin–orbit coupling, which would split Au 5d."], "values": {"filled_shells": {"Sc 3d": {"electrons_per_atom": 1.8, "centre_eV": -2.25, "lower_mark_eV": -6.2, "upper_mark_eV": -0.3}, "Au 5d": {"electrons_per_atom": 9.6, "centre_eV": -5.35, "lower_mark_eV": -6.5, "upper_mark_eV": -4.0}, "Al 3p": {"electrons_per_atom": 2.7, "centre_eV": -3.21, "lower_mark_eV": -6.8, "upper_mark_eV": -0.5}}, "states_at_the_fermi_level_per_eV_per_atom": 0.46, "mean_states_per_eV_per_atom_in_ranges_from_the_fermi_level": {"−1.5 to 0 eV": 0.5, "−0.3 to 0 eV": 0.46, "0 to 0.3 eV": 0.43, "0 to 1.5 eV": 0.66}, "shares_at_the_fermi_level_percent": {"Sc 3d": 53, "Al 3p": 18, "Au 5d": 7, "the rest": 22}, "states_at_the_fermi_level_per_eV_per_atom_of_its_element": {"Sc 3d": 0.73, "Au 5d": 0.072, "Al 3p": 0.38}}, "structure": {"cell": {"a": 10.206, "b": 4.453, "c": 8.386, "beta": 118.94}, "sites": [["Sc", "2a", 0, 0, 0], ["Sc", "4i", 0.3468, 0, 0.3139], ["Au", "4i", 0.0716, 0, 0.394], ["Au", "4i", 0.2819, 0, 0.928], ["Al", "4i", 0.3551, 0, 0.6828]], "relaxed_in": "r²SCAN", "starting_structure": "a calculated one from the Alexandria database"}, "ground_state": {"method": "r²SCAN", "program": "our DFT code", "energy_above_hull_meV_per_atom": 44, "magnetic_order": "none"}, "notes_on_the_results": {"notes": ["Within 1.5 eV of the Fermi level the density of states, per eV and atom and averaged over about 0.1 eV, is highest (1.11) at +0.70 eV. It stays above half of that from +0.43 to +1.08 eV. Within 1.5 eV of the Fermi level it is lowest (0.35) at the lower end of that range."]}, "run_times": {"this_property": ["Our DFT code, r²SCAN single point with density of states (9 atoms, 9×9×9 k-mesh, 17×17×17 k-mesh for the density of states): 87 s on 16 vCPUs (AMD EPYC)."]}}